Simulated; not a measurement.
{"formula": "W2CoIr5", "space_group": "Amm2", "property": "altermagnetism and spin splitting", "method": {"name": "r²SCAN", "program": "dft", "known_error": "Its classing of a given order agreed with a second analysis for all 137 antiferromagnets in our tests, so it is as sure as the calculated order and structure."}, "notes": ["The values leave out spin–orbit coupling.", "The remaining notes are on the crystal's structure and ground state.", "r²SCAN puts the magnetic metals Cr, Fe and Co too low in energy beside many of their compounds, so one that has been made can seem unstable, most of all where that element is among its competing phases.", "r²SCAN can give a metal moments that are too large, or that the real one lacks, and can choose the wrong order."], "values": {"is_altermagnet": false, "largest_spin_moment_within_a_sphere_μB": 1.66}, "structure": {"cell": {"a": 4.364, "b": 5.468, "c": 9.454}, "sites": [["W", "2a", 0, 0, 0], ["W", "2b", 0.5, 0, 0.3375], ["Co", "2a", 0, 0, 0.5002], ["Ir", "2b", 0.5, 0, 0.8307], ["Ir", "4d", 0, 0.2485, 0.7522], ["Ir", "4e", 0.5, 0.2467, 0.5793]], "relaxed_in": "r²SCAN", "starting_structure": "a calculated one from the Open Quantum Materials Database"}, "ground_state": {"method": "r²SCAN", "program": "dft", "energy_above_hull_meV_per_atom": 18, "magnetic_order": "antiferromagnetic"}, "notes_on_the_results": {"notes": ["In the calculated order, spins are parallel out to 4.36 Å, and opposed in 2/3 of the Co–Co pairs at 5.46 Å and in 2/3 at 6.99 Å. The real crystal's pattern can be another.", "It isn't an altermagnet, since a translation takes one spin's atoms to the other's, which makes the two spins' bands the same at every k-point. None of the orders that were searched is one."]}}